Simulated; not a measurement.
{"formula": "AlAs", "space_group": "F-43m", "property": "dielectric response", "method": {"name": "r²SCAN perturbation theory, at 0 K", "program": "dft", "known_error": "In our tests against measurements, in r²SCAN, electronic permittivities of main-group and closed-shell compounds were typically 4% too high (65 crystals), and static ones under 20 were 4% off (85, mostly measured at room temperature)."}, "notes": ["The indices and the reflectance, at normal incidence, hold well below the gap and above the vibrations, and the polarisability is by Clausius and Mossotti's relation.", "The listed frequencies are harmonic, at Γ and transverse, with each degenerate set given once. Stability away from Γ wasn't calculated.", "The static permittivity is for a cell that keeps its shape, so it leaves out any part from a piezoelectric strain.", "The remaining notes are on the crystal's structure and ground state.", "The gap in r²SCAN is typically 20 to 30% too narrow, by our tests."], "structure": {"cell": {"a": 5.678}, "sites": [["Al", "4a", 0, 0, 0], ["As", "4c", 0.25, 0.25, 0.25]], "relaxed_in": "r²SCAN", "starting_structure": "a measured one from the Crystallography Open Database"}, "values": {"static_permittivity": 10.2, "electronic_permittivity": 8.21, "ionic_permittivity": 2.0, "refractive_index": 2.87, "principal_refractive_indices": [2.865, 2.865, 2.865], "birefringence": 0.0, "reflectance_below_the_gap": 0.233, "electronic_polarisability_Å3_per_formula_unit": 7.72, "static_permittivity_tensor": [[10.2, 0, 0], [0, 10.2, 0], [0, 0, 10.2]], "electronic_permittivity_tensor": [[8.21, 0, 0], [0, 8.21, 0], [0, 0, 8.21]], "born_charges_e": [{"site": "Al", "mean": 2.17}, {"site": "As", "mean": -2.17}], "infrared_active_frequencies_cm-1": [358], "permittivity_that_each_adds": [2.0], "other_optical_frequencies_cm-1": [], "highest_polar_longitudinal_frequency_cm-1": 399}, "measured": ["The measured highest Raman-active phonon that isn't an LO mode is 361 cm⁻¹, by Raman scattering, on a film (Lin et al., Solid State Communications, 1998).", "The measured static permittivity is 10.06, at 300 K, from the refractive index (Fern and Onton, Journal of Applied Physics, 1971).", "The measured electronic permittivity is 8.16, at 300 K (quoted by Skelton et al., arXiv:2005.00277, 2020).", "A measured frequency includes anharmonicity, which a harmonic one leaves out, and a mode that the measurement doesn't see can lie higher.", "A static permittivity can change greatly with temperature where a phonon is soft.", "Measured: electronic permittivity 8.5.", "Measured: electronic permittivity 8.16 (sphalerite, extrapolated to high frequency).", "Measured: highest zone-centre phonon 363 cm⁻¹ (zinc blende, Raman).", "Measured: refractive index 3.11 (at 633 nm).", "Measured: refractive index 3.2 (zincblende, 298 K).", "Measured: refractive index 3.18 (at the band-gap energy).", "Measured: static permittivity 10.1 (zincblende, 300 K).", "Measured: zone-centre LO phonon 12.1 THz, or 404 cm⁻¹ (cubic).", "Measured: zone-centre LO phonon 403.7 cm⁻¹ (cubic, 298 K, Raman scattering).", "Measured: zone-centre LO phonon 50 meV, or 403 cm⁻¹ (approximate value)."], "ground_state": {"method": "r²SCAN", "program": "dft", "energy_above_hull_meV_per_atom": 0, "magnetic_order": "none"}, "notes_on_the_results": {"notes": ["The ions' part of the static permittivity comes from the vibration at 358 cm⁻¹, whose kinetic energy is 74% Al and 26% As."]}, "run_times": {"this_property": ["r²SCAN DFPT Γ-point phonons, permittivity and Born charges with their ground state (2 atoms, 7×7×7 k-mesh, 8×8×8 k-mesh for the field's response in a reduced basis): 24 s on 4 vCPUs (Intel Xeon)."]}}